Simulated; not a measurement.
{"formula": "SrInAlTe4", "space_group": "P4/nbm", "property": "lattice thermal conductivity", "of": {"temperature_K": 300}, "method": {"name": "the phonons' Boltzmann equation with three-phonon, four-phonon and isotope scattering, and wave-like tunnelling between branches, on forces from r²SCAN+rVV10", "program": "The DFT code, phono3py 4.13 and FourPhonon 1.3, with our own scripts for the force constants", "known_error": "In our test of r²SCAN near 300 K on 44 crystals that are bonded in three dimensions, it lay typically 13% above single crystals' measured values and 50% above polycrystals', and one in ten was off by a factor of 2."}, "notes": ["The crystal is taken as perfectly ordered, and any mixing of its elements on one kind of site, as in a solid solution, would usually lower the conductivity, and greatly if their masses differ widely.", "The conductivity is a mean over directions, for the perfect lattice as it is at 0 K, whether or not that survives to this temperature.", "The force constants were fitted to the forces in 72 randomly displaced supercells, with Born charges found by perturbation theory with r²SCAN.", "The strongest bonds set the cubic forces' share, which says little of a loosely held atom.", "The carriers' medians are weighted by the heat that each mode carries, and that of the free path needn't be the product of the other two. These medians follow whichever modes still carry the heat, so more scattering can raise them.", "Branches are counted from the lowest at each wavevector.", "The phonons' mesh has 729 wavevectors, and a listed mode's share of the heat is that of all its equivalent wavevectors together. The modes nearest Γ also stand for the longer waves that the mesh misses, so their shares, and those of the lowest frequencies, depend on the mesh.", "Tunnelling between branches is in the conductivity, and is left out of the shares of the heat and of the medians.", "Wavevectors q are in the reciprocal axes of the conventional cell.", "The values leave out spin–orbit coupling.", "The remaining notes are on the crystal's structure and ground state.", "Without spin–orbit coupling, a narrow gap in r²SCAN+rVV10 of a compound of Sb, Te, Hg or Tl can be too wide as well as too narrow.", "With spin–orbit coupling a gap in r²SCAN+rVV10 is usually too narrow, so it needn't be nearer the real one than the gap without."], "structure": {"origin_choice": 2, "cell": {"a": 8.339, "c": 7.005}, "sites": [["Sr", "2a", 0.25, 0.25, 0], ["In", "2d", 0.75, 0.25, 0.5], ["Al", "2c", 0.75, 0.25, 0], ["Te", "8m", 0.073, 0.927, 0.2329]], "relaxed_in": "r²SCAN+rVV10", "starting_structure": "a calculated one, made by putting other elements into a structure from the Materials Project or the Crystallography Open Database and relaxing it with the learned potential PET-OMat"}, "values": {"conductivity_W_per_m_K": 1.8, "conductivity_by_axis_W_per_m_K": {"a": 1.4, "b": 1.4, "c": 2.5}, "isotopically_pure_conductivity_W_per_m_K": 1.8, "conductivity_in_100_nm_grains_W_per_m_K": 1.2, "conductivity_by_axis_within_one_100_nm_grain_W_per_m_K": {"a": 1.0, "b": 1.0, "c": 1.6}, "frequency_below_which_heat_is_carried_in_100_nm_grains_cm-1": {"50%": 39, "90%": 87}, "percent_of_heat_by_the_lowest_three_branches_in_100_nm_grains": 55, "lattice_thermal_diffusivity_mm2_per_s": 1.6, "isochoric_heat_capacity_MJ_per_m3_K": 1.14, "heat_carriers": {"median_free_path_nm": 30, "median_speed_km_per_s": 1.6, "median_lifetime_ps": 17, "percent_of_heat_capacity_that_carries_half_the_heat": 1.3}, "frequency_below_which_heat_is_carried_cm-1": {"50%": 31, "90%": 73}, "percent_of_heat_by_frequency_cm-1": {"0 to 10": 8, "10 to 20": 20, "20 to 30": 21, "30 to 40": 17, "40 to 50": 10, "50 to 60": 8, "60 to 70": 5, "70 to 80": 4, "80 to 90": 2, "90 to 100": 2, "over 100": 4}, "percent_of_heat_by_branch": {"1": 18, "2": 21, "3": 27, "4": 5, "5": 3, "6": 2, "7 to 42": 24}, "modes_that_carry_the_most_heat": [{"branch": 3, "at": "q = (0, 0, 1/9)", "equivalent_wavevectors": 2, "frequency_cm-1": 19, "speed_km_per_s": 3.6, "lifetime_ps": 130, "percent_of_heat": 4.8}, {"branch": 3, "at": "q = (1/9, 0, 1/9)", "equivalent_wavevectors": 8, "frequency_cm-1": 22, "speed_km_per_s": 3.2, "lifetime_ps": 49, "percent_of_heat": 4.5}, {"branch": 1, "at": "q = (1/9, 0, 0)", "equivalent_wavevectors": 4, "frequency_cm-1": 7, "speed_km_per_s": 1.7, "lifetime_ps": 240, "percent_of_heat": 3.0}, {"branch": 2, "at": "q = (1/9, 0, 1/9)", "equivalent_wavevectors": 8, "frequency_cm-1": 13, "speed_km_per_s": 1.9, "lifetime_ps": 65, "percent_of_heat": 2.0}, {"branch": 3, "at": "q = (1/9, 1/9, 1/9)", "equivalent_wavevectors": 8, "frequency_cm-1": 25, "speed_km_per_s": 2.9, "lifetime_ps": 29, "percent_of_heat": 2.0}, {"branch": 3, "at": "q = (1/9, 0, 0)", "equivalent_wavevectors": 4, "frequency_cm-1": 13, "speed_km_per_s": 2.8, "lifetime_ps": 55, "percent_of_heat": 1.9}, {"branch": 2, "at": "q = (1/9, 1/9, 1/9)", "equivalent_wavevectors": 8, "frequency_cm-1": 16, "speed_km_per_s": 1.9, "lifetime_ps": 64, "percent_of_heat": 1.8}, {"branch": 3, "at": "q = (1/9, 0, 2/9)", "equivalent_wavevectors": 8, "frequency_cm-1": 38, "speed_km_per_s": 3.0, "lifetime_ps": 28, "percent_of_heat": 1.7}], "heat_capacity_weighted_anharmonic_linewidth_percent_of_frequency": 1.5, "cubic_forces_at_classical_thermal_displacements_percent_of_harmonic": 19, "four_phonon_percent_of_heat_carrying_phonons_scattering": 8, "tunnelling_percent_of_conductivity": 4}, "ground_state": {"method": "r²SCAN+rVV10", "program": "dft", "energy_above_hull_meV_per_atom": 0, "magnetic_order": "none"}, "notes_on_the_results": {"notes": ["The conductivity would be 11% higher without four-phonon scattering, and 1% lower in the relaxation-time approximation.", "Our own correction for the longest sound waves, which phono3py's mesh samples poorly, gives 11% of the conductivity.", "The grains' walls are taken to scatter every phonon. The conductivity in grains includes 0.07 W/(m K) of tunnelling, which was calculated again with the walls' scattering added to the modes' widths. The values by axis within one grain include tunnelling.", "Tunnelling isn't calculated again for the mean values without four-phonon scattering and with one isotope of each element, but is held at 0.07 W/(m K).", "By the fitted force constants, the lowest optical mode at Γ is 42 cm⁻¹, with 52% of its kinetic energy on Sr and 48% on Te; and the lowest mode of the waves that double the cell, at Z, is 29 cm⁻¹, moving the atoms mostly perpendicular to c, with 73% of its kinetic energy on Te and 20% on Sr. Under 40 cm⁻¹ the fit can be off by tens of cm⁻¹, and can hide a weak instability. A mode can be low because its atoms are heavy, so these shares needn't show which atom is held most loosely.", "A separate calculation of its harmonic spectrum, by frozen waves, found no imaginary mode at its own wavevectors."]}, "run_times": {"this_property": ["Drawing of randomly displaced supercells: 2 s on 4 vCPUs (AMD EPYC).", "r²SCAN+rVV10 single point, 76 runs: from 10 s (42 atoms, 6 k-points) to 44 s (70 atoms, 2×2×2 k-mesh) on 16 vCPUs, summing to 27 min.", "r²SCAN DFPT permittivity and Born charges with their ground state (14 atoms, 54 k-points, further k-points of its own for the field's response): 88 s on 16 vCPUs (AMD EPYC).", "phono3py and FourPhonon, phonon Boltzmann transport with three-phonon scattering and randomly sampled four-phonon processes, after a fit of force constants to given forces (14 atoms, 729 three-phonon q-points): 4.3 min on 16 vCPUs (AMD EPYC).", "Together these used 8.8 vCPU-hours."]}}